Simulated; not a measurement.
{"formula": "Li3YNp2Se6", "space_group": "C2/m", "property": "Mössbauer parameters", "of": {"nucleus": "237Np"}, "method": {"name": "r²SCAN", "program": "dft", "known_error": "In our tests its isomer shifts missed 6 measured ones by 6 mm/s on average, of a range of 92."}, "notes": ["The parameters are for atoms at rest. They are calculated with harder PAW data than usual. Velocities are for the γ ray of 59.54 keV. The coupling is eQVzz, for the ground level's tabulated quadrupole moment Q of +3886 mb (Stone, IAEA, INDC(NDS)-0833, 2021).", "The isomer shift is against NpAl₂, from the density at the nucleus by a straight line that is fitted to the measured shifts of 6 sites. So few sites, of which only one is in a metal, make the known error itself unsure. The one of Np(VI) was missed by 16 mm/s when it was left out of the fit. We haven't compared this nucleus's calculated couplings with measured ones.", "Spin–orbit coupling is left out, which can move the gradients at and beside Np. In our tests it moved some heavy elements' by next to nothing, and Bi's in Bi₂Se₃ by over half.", "The gradients are those of the magnetic state, whose order, uneven filling of the orbitals or slight distortion can give a site a gradient or an asymmetry that the structure's symmetry forbids.", "The remaining notes are on the crystal's structure and ground state.", "A partly filled 5f shell has several states in r²SCAN, and a calculation can end in one that is up to 0.1 eV per atom above the lowest, with another gap and another ranking of the magnetic orders.", "The ground state's moments on neptunium are the spins alone, without the orbital moments that spin–orbit coupling brings. The real moments on neptunium, and their order, may be quite different, or they may vanish.", "r²SCAN puts the filled 5f levels of neptunium too high and the empty ones too low, so the real gap may be much wider than r²SCAN's.", "With spin–orbit coupling a gap in r²SCAN is usually too narrow, so it needn't be nearer the real one than the gap without.", "r²SCAN can choose the wrong magnetic order, or give one to a crystal that really has none."], "caution": "The crystal's structure or ground state is in some doubt; see the notes after the results.", "values": {"sites": {"Np": {"isomer_shift_mm_per_s": 22, "quadrupole_coupling_mm_per_s": null}}}, "structure": {"cell": {"a": 7.191, "b": 12.459, "c": 6.91, "beta": 110.24}, "sites": [["Li", "2a", 0, 0, 0], ["Li", "4g", 0, 0.3364, 0], ["Y", "2d", 0, 0.5, 0.5], ["Np", "4h", 0, 0.167, 0.5], ["Se", "4i", 0.2578, 0, 0.7536], ["Se", "8j", 0.2519, 0.1631, 0.2449]], "relaxed_in": "r²SCAN", "starting_structure": "a calculated one from the Alexandria database"}, "ground_state": {"method": "r²SCAN", "program": "dft", "energy_above_hull_meV_per_atom": 11, "magnetic_order": "ferromagnetic"}, "notes_on_the_results": {"notes": ["At Np the calculation gives a quadrupole coupling eQVzz of +17.59 mm/s, from Vzz = +8.99 at 56° to its shortest bond (to Se) and η = 0.03, with Vzz in 10²¹ V/m².", "No quadrupole coupling is given as a value, since the f shell may be partly filled, and this calculation can't be relied on for which of its orbitals are filled.", "No hyperfine field is given, since at Np it usually comes mostly from the 5f electrons' orbital moment, which needs spin–orbit coupling.", "The remaining notes are on the crystal's structure and ground state.", "The gap depends on the magnetic order: on the k-points of the final runs in r²SCAN, an order with opposed spins at +1.2 meV per Np has a gap about 0.4 eV wider than the given order's."]}, "run_times": {"this_property": ["r²SCAN single point with electric field gradients (12 atoms, 180 k-points, spin-polarised, 800 eV cutoff): 2.9 min on 16 vCPUs (Intel Xeon)."]}}